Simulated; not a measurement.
{"property": "core-level binding energies and their shifts (XPS)", "surface": "amorphous SiO₂ with 4.1 OH per nm²", "species": "What this step leaves on the surface.", "step": "First ligand exchange, on amorphous SiO₂ with 4.1 OH per nm²: Si(nPr)(OMe)₃ binds at O–H and loses OMe as MeOH", "equation": "O–H* + Si(nPr)(OMe)₃ → O–Si(nPr)(OMe)₂* + MeOH", "notation": "A star marks what is bound to the surface. nPr is propyl and OMe is methoxo.", "molecules": ["Si(nPr)(OMe)₃, trimethoxy(propyl)silane", "MeOH, methanol"], "structure_from": "r²SCAN+rVV10 in our DFT code relaxed it, after a search with a learned potential. In that functional the step's energy is -0.93 eV, where a negative one is downhill. That doesn't show that the step occurs, and the product may have lower forms.", "series": ["Core levels after a step on several surfaces: Si(nPr)(OMe)₃ binds at X–H and loses OMe as MeOH, changing the surface", "Core levels after a step on amorphous SiO₂ with 4.1 OH per nm²: Si(nPr)L₃ binds at O–H and loses L as HL, changing the ligand L", "Core levels after a step on amorphous SiO₂ with 4.1 OH per nm²: a precursor of Si binds at O–H and loses OMe as MeOH, changing the rest of the precursor", "Core levels after a step on amorphous SiO₂ with 4.1 OH per nm²: Si(nPr)(OMe)₃ binds at O–H and loses L as HL, changing which ligand L reacts", "Core levels after a step on amorphous SiO₂ with 4.1 OH per nm²: Si(nPr)(OMe)₃ loses one OMe after another, the first as it arrives from the gas, changing the number of ligands already lost"], "slab": "The slab was cut from a glass that the learned potential PET-MAD-S 1.6 quenched from the melt, and that r²SCAN+rVV10 relaxed to zero stress. Its lower part is held, and the cut bonds there are capped with H or OH. That potential chose which silanols to condense, and annealed the top, and r²SCAN+rVV10 then chose among several forms. Here its cell has 62 O, 30 Si, 24 H and 5 C in all, on 1.45 nm², which makes 0.69 of the added species per nm². This is one patch of 1.5 nm² of one glass, whose sites differ from each other and from other patches'. It has strained small rings, and hollows about 5 Å deep. The clean face is metastable, as a rearranged form of a slab of 101 atoms lies about 1.6 eV lower in r²SCAN+rVV10.", "definition": "A binding energy is the energy that takes one electron out of that atom's core shell, with the other electrons relaxed and the nuclei held, as in the main line of an X-ray photoelectron spectrum (XPS). It counts from the clean face's vacuum level, with the substrate's own lines held where they are on the clean face, as spectra are aligned in practice. A measured spectrum counts from the sample's Fermi level, and so lies several eV lower, so it's the distances between the lines here, the substrate's included, that compare with one. A shift is this line less the other, so that a positive one is a higher binding energy. Its initial-state part is the change in the depth of the shell's Kohn–Sham level without a hole, and its final-state part is the rest, which is negative where the hole is better screened. Satellites, multiplets and vibrations are left out.", "method": "Plane-wave PAW DFT in VASP 6.6.1, in r²SCAN, HSE06 and PBEsol, all on that one structure, with a cutoff of 450 eV, real-space projectors, Gaussian smearing of 0.05 eV, the Γ point, and the Coulomb kernel cut off across the vacuum. The PAW files are O, Si_GW, H and C. Each energy is the difference of two self-consistent total energies, with and without the hole (ΔSCF). The hole is spherical and has no spin, and the rest of the core is frozen. The runs have no spin. The electron leaves the slab. Our own classical correction turns the thin slab, with a hole in every cell, into a thick solid with one hole. It treats the hole as a charge in a layered dielectric (after Komsa and Pasquarello, Phys. Rev. Lett. 110, 095505, 2013), whose permittivity is the slab's own answer to a field in r²SCAN. With a hole the bands' fillings are held, with few or no empty bands, so VASP's warnings of too few bands and of their order are expected. The energy is minimised until a step gains under 3 meV, or for at most 16 steps (twice, if those still gain over 30), in PBEsol from the ground state's orbitals, and then in each other functional from the last one's. That aims at the state which grows out of the ground state, though where the hole pulls an empty level down, electrons can drift into it. Charges are Bader's, from critic2, and count the hole's own. They're only a rough guide to a shift, since a hole makes its atom's basin swell, and the border between two atoms of one element moves easily. So a species' gain of Bader electrons overstates what the hole draws from the slab, most of all where its atom is bonded to the surface. A bond here is a distance within about 0.4 Å of the sum of two covalent radii. For H that is 0.3 Å, so a line's fragment may be named without an H that bridges to the surface.", "scale": "The calculation gives only differences, so each functional is made to match one measured line of each element, which no shift depends on: Si 2p3/2 at 107.1 eV in SiH4 gas (our estimate from the 107.3 eV that Ozaki et al., 2016 give for Si 2p, which we take for the doublet's centre); O 1s at 539.9 eV in H2O gas (as given by Ozaki et al., 2016); C 1s at 290.84 eV in CH4 gas (as given by Wang and Chong, 2025).", "known_errors": "Our lab check was on OH, water and small molecules on oxides, half of them on TiO₂. r²SCAN missed 14 measured shifts between two lines of one element in one sample by 0.30 eV on average, or 11% of their mean size (HSE06 by 0.31 eV and PBEsol by 0.29 eV), and by 1.1 at most, and had the right sign in 14 of the 14 of 0.2 eV or more. It missed 4 distances between lines of unlike elements by 0.34 eV on average, or 0.16% (HSE06 by 0.26 eV and PBEsol by 0.53 eV), and by 0.5 at most. That met our own marks. It had no case like this one, with such a species on this sort of substrate, so these values' errors may be larger. On the molecules by which we chose the PAW files, r²SCAN's shifts differed on average from those of all-electron PySCF, whose whole core relaxes, by 0.18 eV for Si (7%; 6 molecules; 0.11 eV in the final-state part alone), 0.03 eV for O (2%; 8 molecules; 0.05 eV in the final-state part alone) and 0.05 eV for C (1%; 10 molecules; 0.03 eV in the final-state part alone). In tests on a few insulators and semiconductors, a line moved by 0.03 eV on average and 0.16 at most with the holes twice as far apart, at the same coverage (21 holes, in PBEsol); by 0.03 eV on average and 0.10 at most with a thicker slab (9 holes, in PBEsol); by 0.01 eV on average and 0.08 at most with a finer k-mesh (15 holes, in PBEsol); by 0.03 eV on average and 0.13 at most with a cutoff of 600 eV and exact projectors (9 holes, in r²SCAN). Between our thin slabs of one compound, the distance of the substrate's own lines from each other varies by up to about 0.4 eV (0.7 in SrTiO₃). No shift of a surface species from a free molecule was checked against measurements, and such a one also has the error of the face's vacuum level. The lines are for this coverage, and include the field of the species in the other cells. In three PBEsol tests outside metals, a quarter of the coverage moved a line by 0.14 to 0.37 eV, or 14 to 27% of the species' change to the vacuum level. A line also depends on its structure: bonds 0.02 Å shorter moved one molecule's Hf 4f by 0.22 eV.", "substrate": {"about": "Its own lines are of a hole on one atom near the clean slab's middle, which is only 5 Å under its outermost atoms, moved by their initial-state shifts to the mean of that element's atoms there.", "binding_energy_eV": {"Si 2p3/2": {"r²SCAN": 108.86, "HSE06": 108.91, "PBEsol": 108.59}, "O 1s": {"r²SCAN": 538.2, "HSE06": 538.17, "PBEsol": 538.16}}, "standard_deviation_of_those_atoms'_levels_in_r²SCAN_eV": {"Si": 0.18, "O": 0.16}, "electronic_permittivity_in_the_slab's_middle_in_r²SCAN": 2.3, "change_of_the_vacuum_level_from_the_clean_face's_in_r²SCAN_eV": -0.6}, "lines": [{"line": "Si 2p3/2", "atom": "Si1", "which_is": "Si in C5H13O2Si, bonded to 2 O and C, and to O of the surface", "atoms_like_it_with_itself": 1, "bond_lengths_ang": {"O": [1.64, 1.64], "C": [1.84], "surface O": [1.62]}, "height_over_the_clean_face's_outermost_heavy_atom_ang": 0.8, "binding_energy_eV": {"r²SCAN": 108.1, "HSE06": 108.14, "PBEsol": 107.94}, "shifts": [{"from": "the substrate's own line", "eV": {"r²SCAN": -0.76, "HSE06": -0.77, "PBEsol": -0.65}, "initial-state_part_in_r²SCAN_eV": -0.76, "final-state_part_in_r²SCAN_eV": 0.0}, {"from": "free Si(nPr)(OMe)3's Si bonded to 3 O and C", "eV": {"r²SCAN": 0.97, "HSE06": 0.97, "PBEsol": 0.91}, "initial-state_part_in_r²SCAN_eV": 1.56, "final-state_part_in_r²SCAN_eV": -0.59}], "in_r²SCAN": {"bader_charge_without_and_with_the_hole_e": [3.1, 2.97], "species'_gain_of_bader_electrons_with_the_hole": 0.21, "correction_for_the_hole's_images_already_included_eV": 2.49}}, {"line": "O 1s", "atom": "O2", "which_is": "O in C5H13O2Si, bonded to C and Si", "atoms_like_it_with_itself": 2, "bond_lengths_ang": {"C": [1.43], "Si": [1.64]}, "hydrogen_bonds": ["accepted from O, 1.78 Å from the H"], "height_over_the_clean_face's_outermost_heavy_atom_ang": 1.1, "binding_energy_eV": {"r²SCAN": 538.57, "HSE06": 538.54, "PBEsol": 538.64}, "shifts": [{"from": "the substrate's own line", "eV": {"r²SCAN": 0.37, "HSE06": 0.37, "PBEsol": 0.48}, "initial-state_part_in_r²SCAN_eV": 0.28, "final-state_part_in_r²SCAN_eV": 0.09}, {"from": "free Si(nPr)(OMe)3's O bonded to C and Si", "eV": {"r²SCAN": 0.78, "HSE06": 0.79, "PBEsol": 0.75}, "initial-state_part_in_r²SCAN_eV": 1.52, "final-state_part_in_r²SCAN_eV": -0.74}], "in_r²SCAN": {"bader_charge_without_and_with_the_hole_e": [-1.4, -0.79], "species'_gain_of_bader_electrons_with_the_hole": 0.1, "correction_for_the_hole's_images_already_included_eV": 2.51}}, {"line": "C 1s", "atom": "C3", "which_is": "C in C5H13O2Si, bonded to 3 H and O", "atoms_like_it_with_itself": 2, "bond_lengths_ang": {"H": [1.09, 1.09, 1.09], "O": [1.43]}, "height_over_the_clean_face's_outermost_heavy_atom_ang": 2.1, "binding_energy_eV": {"r²SCAN": 292.52, "HSE06": 292.56, "PBEsol": 292.43}, "shifts": [{"from": "free Si(nPr)(OMe)3's C bonded to 3 H and O (the mean of 3 such atoms, at 292.16 eV in r²SCAN, which lie from 292.09 to 292.29)", "eV": {"r²SCAN": 0.36, "HSE06": 0.37, "PBEsol": 0.32}, "initial-state_part_in_r²SCAN_eV": 0.95, "final-state_part_in_r²SCAN_eV": -0.59}], "in_r²SCAN": {"bader_charge_without_and_with_the_hole_e": [0.46, -0.6], "species'_gain_of_bader_electrons_with_the_hole": 0.08, "range_of_the_like_atoms'_initial-state_shifts_from_this_one_eV": [0.0, 0.07], "correction_for_the_hole's_images_already_included_eV": 2.58}}, {"line": "C 1s", "atom": "C4", "which_is": "C in C5H13O2Si, bonded to 2 H, C and Si", "atoms_like_it_with_itself": 1, "bond_lengths_ang": {"H": [1.1, 1.1], "C": [1.54], "Si": [1.84]}, "height_over_the_clean_face's_outermost_heavy_atom_ang": 2.2, "binding_energy_eV": {"r²SCAN": 290.38, "HSE06": 290.44, "PBEsol": 290.44}, "shifts": [{"from": "free Si(nPr)(OMe)3's C bonded to 2 H, C and Si", "eV": {"r²SCAN": 0.6, "HSE06": 0.61, "PBEsol": 0.54}, "initial-state_part_in_r²SCAN_eV": 1.11, "final-state_part_in_r²SCAN_eV": -0.51}], "in_r²SCAN": {"bader_charge_without_and_with_the_hole_e": [-0.75, -1.4], "species'_gain_of_bader_electrons_with_the_hole": 0.08, "correction_for_the_hole's_images_already_included_eV": 2.6}}, {"line": "C 1s", "atom": "C5", "which_is": "C in C5H13O2Si, bonded to 2 H and 2 C", "atoms_like_it_with_itself": 1, "bond_lengths_ang": {"H": [1.09, 1.09], "C": [1.52, 1.54]}, "height_over_the_clean_face's_outermost_heavy_atom_ang": 2.6, "binding_energy_eV": {"r²SCAN": 290.85, "HSE06": 290.89, "PBEsol": 290.86}, "shifts": [{"from": "free Si(nPr)(OMe)3's C bonded to 2 H and 2 C", "eV": {"r²SCAN": 0.28, "HSE06": 0.29, "PBEsol": 0.23}, "initial-state_part_in_r²SCAN_eV": 0.79, "final-state_part_in_r²SCAN_eV": -0.51}], "in_r²SCAN": {"bader_charge_without_and_with_the_hole_e": [0.09, -1.05], "species'_gain_of_bader_electrons_with_the_hole": 0.06, "correction_for_the_hole's_images_already_included_eV": 2.64}}, {"line": "C 1s", "atom": "C6", "which_is": "C in C5H13O2Si, bonded to 3 H and C", "atoms_like_it_with_itself": 1, "bond_lengths_ang": {"H": [1.09, 1.09, 1.09], "C": [1.52]}, "height_over_the_clean_face's_outermost_heavy_atom_ang": 3.7, "binding_energy_eV": {"r²SCAN": 290.69, "HSE06": 290.72, "PBEsol": 290.68}, "shifts": [{"from": "free Si(nPr)(OMe)3's C bonded to 3 H and C", "eV": {"r²SCAN": 0.27, "HSE06": 0.28, "PBEsol": 0.23}, "initial-state_part_in_r²SCAN_eV": 0.69, "final-state_part_in_r²SCAN_eV": -0.42}], "in_r²SCAN": {"bader_charge_without_and_with_the_hole_e": [0.01, -1.09], "species'_gain_of_bader_electrons_with_the_hole": 0.05, "correction_for_the_hole's_images_already_included_eV": 2.73}}, {"line": "O 1s", "atom": "O7", "which_is": "surface O bonded to Si, and to Si of the species", "atoms_like_it_with_itself": 1, "bond_lengths_ang": {"Si": [1.61], "species Si": [1.62]}, "height_over_the_clean_face's_outermost_heavy_atom_ang": -0.5, "binding_energy_eV": {"r²SCAN": 538.29, "HSE06": 538.24, "PBEsol": 538.27}, "shifts": [{"from": "the substrate's own line", "eV": {"r²SCAN": 0.09, "HSE06": 0.07, "PBEsol": 0.11}, "initial-state_part_in_r²SCAN_eV": 0.05, "final-state_part_in_r²SCAN_eV": 0.04}], "in_r²SCAN": {"bader_charge_without_and_with_the_hole_e": [-1.63, -0.91], "correction_for_the_hole's_images_already_included_eV": 2.39}}], "agreement_of_the_functionals": {"shifts_whose_sign_they_agree_on": 8, "shifts_whose_sign_they_disagree_on": 0, "other_shifts_within_0.1_eV_of_zero_in_one_or_more": 1, "their_mean_span": "0.07 eV, or 13% of the shifts' mean size"}, "clean_face's_top_atoms'_binding_energies_in_r²SCAN_eV": ["O bonded to H and Si, 0.0 Å deep: 537.80", "O bonded to H and Si, 0.4 Å deep: 538.92", "Si bonded to 4 O, 1.7 Å deep: 108.88", "O bonded to 2 Si, 2.8 Å deep: 538.15"], "structure": {"about": "In Å, with z along the outward normal. The atoms with lines are numbered, and the rest of the species and the slab's nearest atoms follow.", "cell_ang": [[12.048, 0.0, 0.0], [-0.184, 12.041, 0.0], [0.0, 0.0, 25.0]], "atoms": ["Si1 0.00 0.00 0.00", "O2 -1.55 -0.45 0.26", "C3 -1.97 -1.34 1.30", "C4 0.73 0.93 1.41", "C5 -0.05 2.20 1.77", "C6 0.61 2.98 2.91", "O7 -0.10 0.91 -1.34", "H 0.03 3.87 3.16", "H 0.70 2.37 3.80", "H 1.61 3.31 2.62", "H -1.07 1.94 2.05", "H -0.13 2.85 0.89", "H 1.77 1.19 1.17", "H 0.79 0.27 2.29", "H -3.05 -1.41 1.26", "H -1.65 -0.96 2.28", "H -1.54 -2.34 1.14", "C 2.16 -1.40 -0.88", "O 0.82 -1.37 -0.35", "H 2.88 -1.06 -0.14", "H 2.38 -2.43 -1.15", "H 2.22 -0.77 -1.78", "Si -0.35 2.23 -2.21", "H 0.00 -2.78 -0.88", "H -2.67 0.43 -0.82", "O -4.44 -1.61 -0.83", "O 0.08 1.87 -3.75", "O 0.59 3.44 -1.62", "O -1.88 2.71 -2.16", "O -0.32 -3.63 -1.24", "H -4.29 -0.65 -0.99", "O -3.41 0.70 -1.40", "O 2.11 0.23 -4.36", "O 2.41 -2.42 -4.79", "Si 1.61 1.79 -4.31"]}, "run_times": ["the ground state of a slab in VASP, in PBEsol and then r²SCAN and then HSE06, with its answer to a field (121 atoms): 902 s on 16 vCPUs (AMD EPYC).", "a core hole of a slab in VASP, in PBEsol and then r²SCAN and then HSE06, 7 runs (121 atoms): 530 to 1,075 s each on 16 vCPUs (AMD EPYC, Intel Xeon)."]}